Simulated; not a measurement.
{"formula": "Na2AgAsSe4", "space_group": "I-4", "property": "band gap", "method": {"name": "HSE06, without phonons or spin–orbit coupling, but for the values that name the coupling", "program": "dft", "known_error": "In our tests on 80 compounds of Cu or Ag, HSE06 missed the measured gap by 0.35 eV on average, and was usually too narrow."}, "notes": ["Coordinates of k are in the reciprocal axes of the conventional cell."], "caution": "The crystal's structure or ground state is in some doubt; see the notes after the results.", "values": {"band_gap_eV": 1.41, "gap_type": "direct", "valence_top_at": "zone-boundary point k = (0, 0, 1)", "conduction_bottom_at": "zone-boundary point k = (0, 0, 1)", "least_direct_gap_eV": 1.41, "band_gap_with_spin_orbit_eV": 1.39}, "structure": {"cell": {"a": 7.428, "c": 7.485}, "sites": [["Na", "2a", 0, 0, 0], ["Na", "2c", 0, 0.5, 0.25], ["Ag", "2b", 0, 0, 0.5], ["As", "2d", 0, 0.5, 0.75], ["Se", "8g", 0.1707, 0.3042, 0.5737]], "relaxed_in": "r²SCAN+rVV10", "starting_structure": "a calculated one from the Alexandria database"}, "ground_state": {"method": "r²SCAN+rVV10", "program": "dft", "energy_above_hull_meV_per_atom": 45, "band_gap_eV": 0.94, "magnetic_order": "none"}, "notes_on_the_results": {"notes": ["The gap with spin–orbit coupling is HSE06's, less the 0.02 eV that the coupling takes from the gap in r²SCAN on this structure.", "The remaining notes are on the crystal's structure and ground state.", "The crystal's relaxation moved far from the starting structure."]}, "run_times": {"this_property": ["HSE06 single point with band energies (8 atoms, 108 k-points, bands at 3 k-points): 48 s on 16 vCPUs (Intel Xeon).", "HSE06 single point (8 atoms, 108 k-points): 29 s on 16 vCPUs (Intel Xeon).", "r²SCAN single point, 2 runs (8 atoms): 8 s (45 k-points) and 15 s (192 k-points) on 4 vCPUs (Intel Xeon).", "r²SCAN single point with band energies, 2 runs (8 atoms, 108 k-points): 9 s (bands at 9 k-points) and 27 s (bands at 89 k-points) on 4 vCPUs (Intel Xeon).", "r²SCAN+SOC single point with band energies (8 atoms, 72 k-points, with a search for the band edges over many further k-points): 38 s on 16 vCPUs (Intel Xeon).", "Together these used 35 vCPU-minutes.", "Of these, the runs added for a study of the band edges with spin–orbit coupling (methods run: r²SCAN, r²SCAN+SOC) used 14 vCPU-minutes.", "A calculation may also rest on runs that weren't added for it."]}}